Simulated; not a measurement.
{"series": "Binding of F⁻, to give Ce(IV) with n × fluoride, at a net charge of +4 − n", "what_changes": "the number of ligands, n", "about": "These values are gathered from the members' own records, and the series may have further members that aren't given here. A pair of members is compared in the methods that have both. The methods disagree on it if two put it in opposite orders, each by more than any stated margin, and it's otherwise too close to tell if one is within that margin. Signs are counted likewise. A percentage is null where the mean size is within the margin. Agreement between methods doesn't show that they're right.", "quantities": [{"quantity": "log₁₀ K of binding, with 12 outer waters", "methods_and_checks": ["Single points in def2-TZVPD and SMD water, with any CCSD(T) in a local approximation (DLPNO) and near its basis limit, on B3LYP-D4's structures and vibrations of the lowest forms that a learned potential proposed, at 25 °C. Any CCSD(T) has ωB97M-V's outer waters. All methods share their arrangements, which scatter by about 6 kJ/mol a solute, so small differences between members may be chance. Against 553 binding constants that were measured, or follow from measured constants, ωB97M-V's values with 12 outer waters were 2.5 powers of ten off on average (50% of their mean size), with a mean error of +1.8. The other methods' average misses were: PBE0-D3(BJ) 3.3, r²SCAN-D4 2.9, CCSD(T) 2.5 (on 131). Between like-charged cases that differ only in the ion or the ligand, the 2741 changes were off by 67% of their measured mean size, and 92% of the 1754 of a power of ten or more had the right sign. Within one oxidation state, the 2708 changes were off by 67% of their measured mean size, and 92% of the 1736 of a power of ten or more had the right sign. The check of ωB97M-V, whose marks were 2 powers of ten, 50% and 85%, was missed."], "members": [{"member": "n = 1", "note": "[Ce(H₂O)₉]⁴⁺ + F⁻ ⇌ [CeF(H₂O)₇]³⁺ + 2 H₂O.", "ωB97M-V": 6.3, "PBE0-D3(BJ)": 9.2, "r²SCAN-D4": 6.9}, {"member": "n = 2", "note": "[CeF(H₂O)₇]³⁺ + F⁻ ⇌ [CeF₂(H₂O)₆]²⁺ + H₂O.", "ωB97M-V": 8.5, "PBE0-D3(BJ)": 8.4, "r²SCAN-D4": 8.2}, {"member": "n = 3", "note": "[CeF₂(H₂O)₆]²⁺ + F⁻ ⇌ [CeF₃(H₂O)₅]⁺ + H₂O.", "ωB97M-V": 5.8, "PBE0-D3(BJ)": 5.6, "r²SCAN-D4": 5.7}, {"member": "n = 4", "note": "[CeF₃(H₂O)₅]⁺ + F⁻ ⇌ [CeF₄(H₂O)₄] + H₂O.", "ωB97M-V": 4.6, "PBE0-D3(BJ)": 4.6, "r²SCAN-D4": 4.5}, {"member": "n = 5", "note": "[CeF₄(H₂O)₄] + F⁻ ⇌ [CeF₅(H₂O)₂]⁻ + 2 H₂O.", "ωB97M-V": 2.0, "PBE0-D3(BJ)": 3.7, "r²SCAN-D4": 2.2}, {"member": "n = 6", "note": "[CeF₅(H₂O)₂]⁻ + F⁻ ⇌ [CeF₆]²⁻ + 2 H₂O.", "ωB97M-V": -0.4, "PBE0-D3(BJ)": 0.0, "r²SCAN-D4": -1.8}, {"member": "n = 7", "note": "[CeF₆]²⁻ + F⁻ ⇌ [CeF₇]³⁻.", "ωB97M-V": 0.7, "PBE0-D3(BJ)": -1.0, "r²SCAN-D4": 0.6}], "agreement": {"margin": 0.5, "all methods": {"on_each_member's_sign": {"agree": 5, "disagree": 1, "too_close_to_tell": 1}, "on_each_pair's_order": {"agree": 18, "disagree": 2, "too_close_to_tell": 1}}, "PBE0-D3(BJ) against ωB97M-V": {"on_each_member's_sign": {"agree": 5, "disagree": 1, "too_close_to_tell": 1}, "on_each_pair's_order": {"agree": 18, "disagree": 2, "too_close_to_tell": 1}, "mean_difference": 0.429, "mean_absolute_difference_as_percent_of_the_mean_size": 24.7, "mean_absolute_difference_in_changes_between_members_as_percent_of_their_mean_size": 43.4}, "r²SCAN-D4 against ωB97M-V": {"on_each_member's_sign": {"agree": 6, "disagree": 0, "too_close_to_tell": 1}, "on_each_pair's_order": {"agree": 20, "disagree": 0, "too_close_to_tell": 1}, "mean_difference": -0.171, "mean_absolute_difference_as_percent_of_the_mean_size": 9.9, "mean_absolute_difference_in_changes_between_members_as_percent_of_their_mean_size": 16.8}}}, {"quantity": "log₁₀ K of binding, with no outer waters", "methods_and_checks": ["Single points in def2-TZVPD and SMD water, with any CCSD(T) in a local approximation (DLPNO) and near its basis limit, on B3LYP-D4's structures and vibrations of the lowest forms that a learned potential proposed, at 25 °C. Each species' form was chosen by ωB97M-V, allowing for outer waters, and so needn't be its lowest without them, or in another method. Against 553 binding constants that were measured, or follow from measured constants, ωB97M-V's values with no outer waters were 9.3 powers of ten off on average (185% of their mean size), with a mean error of +9.3. The other methods' average misses were: PBE0-D3(BJ) 10.0, r²SCAN-D4 10.1, LC-ωPBE-D3(BJ) 10.4, CCSD(T) 9.1 (on 188). Between like-charged cases that differ only in the ion or the ligand, the 2741 changes were off by 121% of their measured mean size, and 93% of the 1754 of a power of ten or more had the right sign. Within one oxidation state, the 2708 changes were off by 120% of their measured mean size, and 93% of the 1736 of a power of ten or more had the right sign. The check of ωB97M-V, whose marks were 2 powers of ten, 50% and 85%, was missed."], "members": [{"member": "n = 1", "note": "[Ce(H₂O)₉]⁴⁺ + F⁻ ⇌ [CeF(H₂O)₇]³⁺ + 2 H₂O.", "ωB97M-V": 28.3, "PBE0-D3(BJ)": 29.5, "r²SCAN-D4": 29.0, "LC-ωPBE-D3(BJ)": 29.9}, {"member": "n = 2", "note": "[CeF(H₂O)₇]³⁺ + F⁻ ⇌ [CeF₂(H₂O)₇]²⁺.", "ωB97M-V": 23.3, "PBE0-D3(BJ)": 22.7, "r²SCAN-D4": 25.2, "LC-ωPBE-D3(BJ)": 21.8}, {"member": "n = 3", "note": "[CeF₂(H₂O)₇]²⁺ + F⁻ ⇌ [CeF₃(H₂O)₅]⁺ + 2 H₂O.", "ωB97M-V": 25.1, "PBE0-D3(BJ)": 26.2, "r²SCAN-D4": 26.0, "LC-ωPBE-D3(BJ)": 26.1}, {"member": "n = 4", "note": "[CeF₃(H₂O)₅]⁺ + F⁻ ⇌ [CeF₄(H₂O)₄] + H₂O.", "ωB97M-V": 18.2, "PBE0-D3(BJ)": 18.3, "r²SCAN-D4": 19.5, "LC-ωPBE-D3(BJ)": 17.6}, {"member": "n = 5", "note": "[CeF₄(H₂O)₄] + F⁻ ⇌ [CeF₅(H₂O)₂]⁻ + 2 H₂O.", "ωB97M-V": 17.5, "PBE0-D3(BJ)": 18.5, "r²SCAN-D4": 18.4, "LC-ωPBE-D3(BJ)": 18.2}, {"member": "n = 6", "note": "[CeF₅(H₂O)₂]⁻ + F⁻ ⇌ [CeF₆]²⁻ + 2 H₂O.", "ωB97M-V": 15.1, "PBE0-D3(BJ)": 16.4, "r²SCAN-D4": 15.9, "LC-ωPBE-D3(BJ)": 16.2}, {"member": "n = 7", "note": "[CeF₆]²⁻ + F⁻ ⇌ [CeF₇]³⁻.", "ωB97M-V": 1.1, "PBE0-D3(BJ)": -0.7, "r²SCAN-D4": 2.0, "LC-ωPBE-D3(BJ)": -1.7}], "agreement": {"margin": 0.5, "all methods": {"on_each_member's_sign": {"agree": 6, "disagree": 1}, "on_each_pair's_order": {"agree": 20, "disagree": 1}}, "PBE0-D3(BJ) against ωB97M-V": {"on_each_member's_sign": {"agree": 6, "disagree": 1}, "on_each_pair's_order": {"agree": 20, "disagree": 0, "too_close_to_tell": 1}, "mean_difference": 0.329, "mean_absolute_difference_as_percent_of_the_mean_size": 5.5, "mean_absolute_difference_in_changes_between_members_as_percent_of_their_mean_size": 12.9}, "r²SCAN-D4 against ωB97M-V": {"on_each_member's_sign": {"agree": 7, "disagree": 0}, "on_each_pair's_order": {"agree": 21, "disagree": 0}, "mean_difference": 1.06, "mean_absolute_difference_as_percent_of_the_mean_size": 5.8, "mean_absolute_difference_in_changes_between_members_as_percent_of_their_mean_size": 4.3}, "LC-ωPBE-D3(BJ) against ωB97M-V": {"on_each_member's_sign": {"agree": 6, "disagree": 1}, "on_each_pair's_order": {"agree": 20, "disagree": 1}, "mean_difference": -0.0714, "mean_absolute_difference_as_percent_of_the_mean_size": 7.2, "mean_absolute_difference_in_changes_between_members_as_percent_of_their_mean_size": 18.6}}}, {"quantity": "the product's shortest bond from the centre to that ligand, in Å", "methods_and_checks": ["B3LYP-D4 in C-PCM water, with no outer waters. Each species' form was chosen by ωB97M-V, allowing for outer waters, and so needn't be its lowest without them, or in another method."], "members": [{"member": "n = 1", "note": "In [CeF(H₂O)₇]³⁺.", "B3LYP-D4": 2.047}, {"member": "n = 2", "note": "In [CeF₂(H₂O)₇]²⁺.", "B3LYP-D4": 2.08}, {"member": "n = 3", "note": "In [CeF₃(H₂O)₅]⁺.", "B3LYP-D4": 2.102}, {"member": "n = 4", "note": "In [CeF₄(H₂O)₄].", "B3LYP-D4": 2.135}, {"member": "n = 5", "note": "In [CeF₅(H₂O)₂]⁻.", "B3LYP-D4": 2.151}, {"member": "n = 6", "note": "In [CeF₆]²⁻.", "B3LYP-D4": 2.181}, {"member": "n = 7", "note": "In [CeF₇]³⁻.", "B3LYP-D4": 2.23}]}]}